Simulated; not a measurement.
{"series": "CH3N(CH3)CH2CHNCH3*, on the clean faces of conductors", "what_changes": "the face", "about": "These values are gathered from the members' own records, and the series may have further members that aren't given here. A pair of members is compared in the methods that have both. The methods disagree on it if two put it in opposite orders, each by more than any stated margin, and it's otherwise too close to tell if one is within that margin. Signs are counted likewise. A percentage is null where the mean size is within the margin. Agreement between methods doesn't show that they're right.", "quantities": [{"quantity": "the energy of CH3N(CH3)CH2CHNCH3(g) → CH3N(CH3)CH2CHNCH3*, in eV", "methods_and_checks": ["Plane-wave PAW DFT. rev-vdW-DF2 made the structures and vibrations, from starts that learned potentials proposed, and r²SCAN+rVV10, optB88-vdW and RPBE are single points on those structures. optB88-vdW is close kin to rev-vdW-DF2, so their agreement shows little, and RPBE has no dispersion, so it binds large fragments too weakly. A star marks what is adsorbed. Each fragment is alone in its cell on a clean face, where a film that grows is crowded and rough. Energies are electronic, with no zero-point energy unless they say so. Against 9 binding energies of H, O and small molecules on Ru, Rh and Ir, derived from measurements, the mean absolute error was 0.33 eV (29% of the mean size) in rev-vdW-DF2, 0.49 (43%) in r²SCAN+rVV10, 0.33 (29%) in optB88-vdW and 0.29 (25%) in RPBE. In rev-vdW-DF2, all of them were too strong. RPBE's error is mostly that of NH₃ and two alkanes, which it binds too weakly or not at all. In rev-vdW-DF2, 7 differences between them of over 0.2 eV (0.61 on average) were 25% off, and 100% had the right sign. So rev-vdW-DF2 missed our pass mark (0.2 eV and 25%, with differences under 50% off and 85% right in sign). Trends between faces are barely tested. No measured case had a halogen, a precursor or a large ligand, or was on Mo or a compound."], "members": [{"member": "CoSi₂(111)", "rev-vdW-DF2": -2.07, "r²SCAN+rVV10": -2.45, "optB88-vdW": -2.04, "RPBE": -0.35}, {"member": "NiAl(100)", "rev-vdW-DF2": -3.45, "r²SCAN+rVV10": -3.74, "optB88-vdW": -3.56, "RPBE": -1.77}, {"member": "NiSi(111)", "rev-vdW-DF2": -2.77, "r²SCAN+rVV10": -3.11, "optB88-vdW": -2.81, "RPBE": -1.02}, {"member": "Ni₂Al₃(10-11)", "rev-vdW-DF2": -3.04, "r²SCAN+rVV10": -3.24, "optB88-vdW": -3.16, "RPBE": -1.58}], "agreement": {"margin": 0.05, "all methods but RPBE": {"on_each_member's_sign": {"agree": 4, "disagree": 0}, "on_each_pair's_order": {"agree": 6, "disagree": 0}}, "all methods": {"on_each_member's_sign": {"agree": 4, "disagree": 0}, "on_each_pair's_order": {"agree": 6, "disagree": 0}}, "r²SCAN+rVV10 against rev-vdW-DF2": {"on_each_member's_sign": {"agree": 4, "disagree": 0}, "on_each_pair's_order": {"agree": 6, "disagree": 0}, "mean_difference": -0.303, "mean_absolute_difference_as_percent_of_the_mean_size": 10.7, "mean_absolute_difference_in_changes_between_members_as_percent_of_their_mean_size": 13.4}, "optB88-vdW against rev-vdW-DF2": {"on_each_member's_sign": {"agree": 4, "disagree": 0}, "on_each_pair's_order": {"agree": 6, "disagree": 0}, "mean_difference": -0.06, "mean_absolute_difference_as_percent_of_the_mean_size": 2.6, "mean_absolute_difference_in_changes_between_members_as_percent_of_their_mean_size": 11.8}, "RPBE against rev-vdW-DF2": {"on_each_member's_sign": {"agree": 4, "disagree": 0}, "on_each_pair's_order": {"agree": 6, "disagree": 0}, "mean_difference": 1.65, "mean_absolute_difference_as_percent_of_the_mean_size": 58.3, "mean_absolute_difference_in_changes_between_members_as_percent_of_their_mean_size": 20.6}}}]}